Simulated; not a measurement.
{"formula": "MnVF5", "space_group": "Immm", "property": "altermagnetism and spin splitting", "method": {"name": "r²SCAN+U (U = 1.7 eV on Mn and 1 eV on V)", "program": "dft", "known_error": "Its classing of a given order agreed with a second analysis for all 137 antiferromagnets in our tests, so it is as sure as the calculated order and structure."}, "notes": ["The remaining notes are on the crystal's structure and ground state.", "In our tests on five chlorides and bromides, the gap in r²SCAN with a U was up to 1.5 eV too narrow. We have tested no fluoride, whose gap may be several eV too narrow.", "r²SCAN+U can choose the wrong magnetic order, or give one to a crystal that really has none."], "caution": "The crystal's structure or ground state is in some doubt; see the notes after the results.", "structure": {"cell": {"a": 3.835, "b": 6.387, "c": 7.829}, "sites": [["Mn", "2a", 0, 0, 0], ["V", "2c", 0.5, 0.5, 0], ["F", "2d", 0.5, 0, 0.5], ["F", "4h", 0, 0.3038, 0.5], ["F", "4i", 0, 0, 0.2553]], "relaxed_in": "r²SCAN+U (U = 1.7 eV on Mn and 1 eV on V)", "starting_structure": "a calculated one from the Alexandria database"}, "values": {"is_altermagnet": false, "largest_spin_moment_within_a_sphere_μB": 4.14}, "ground_state": {"method": "r²SCAN+U", "program": "dft", "energy_above_hull_meV_per_atom": 38, "magnetic_order": "antiferromagnetic"}, "notes_on_the_results": {"notes": ["In the calculated order, spins are opposed in half of the Mn–V pairs at 3.72 Å and in all of the Mn–Mn pairs at 3.84 Å. The real crystal's pattern can be another.", "It isn't an altermagnet, since a translation takes one spin's atoms to the other's, which makes the two spins' bands the same at every k-point. None of the orders that were searched is one.", "The remaining notes are on the crystal's structure and ground state.", "Another structure of this formula, one built by analogy in space group C2/c, lies 32 meV per atom below the crystal."]}}